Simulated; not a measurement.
{"formula": "Ca5Sb2Te2", "space_group": "Cmce", "property": "band gap under pressure", "method": {"name": "r²SCAN+rVV10, from cells of slightly less and more volume with the shape and atoms relaxed, at 0 K", "program": "dft", "known_error": "In our tests of r²SCAN on nine mostly stiff crystals without moments, the gap's dE/d ln V was on average 1.0 eV from the measured one and its dE/dP 7 meV per GPa, though a soft crystal's error per GPa can be many times that."}, "notes": ["The slopes leave out spin–orbit coupling, which can change them.", "The remaining notes are on the crystal's structure and ground state.", "Without spin–orbit coupling, a narrow gap in r²SCAN+rVV10 of a compound of Sb, Te, Hg or Tl can be too wide as well as too narrow.", "With spin–orbit coupling a gap in r²SCAN+rVV10 is usually too narrow, so it needn't be nearer the real one than the gap without."], "structure": {"cell": {"a": 15.425, "b": 8.492, "c": 8.535}, "sites": [["Ca", "4a", 0, 0, 0], ["Ca", "16g", 0.128, 0.1533, 0.3506], ["Sb", "8f", 0, 0.1542, 0.6547], ["Te", "8d", 0.2039, 0, 0]], "relaxed_in": "r²SCAN+rVV10", "starting_structure": "a calculated one from the Alexandria database"}, "values": {"gap_slope_with_pressure_meV_per_GPa": -93.2, "gap_slope_with_log_volume_eV": 3.65, "least_direct_gap_slope_with_log_volume_eV": 3.65, "hydrostatic_bulk_modulus_GPa": 39.1}, "ground_state": {"method": "r²SCAN+rVV10", "program": "dft", "energy_above_hull_meV_per_atom": 33, "band_gap_eV": 0.99, "band_gap_with_spin_orbit_eV": 0.83, "magnetic_order": "none"}, "notes_on_the_results": {"notes": ["With 2% less and more volume (steps of 0.02 in ln V), and the shape and atoms relaxed, the pressure changes by +0.81 and −0.75 GPa, which is a bulk modulus of 39.1 GPa. Each 1% of volume changes a by 0.23%, b by 0.37% and c by 0.40%.", "The r²SCAN+rVV10 gap changes by −73 meV when squeezed and by +73 meV when stretched, so dE/d ln V is 3.65 eV and dE/dP is −93.2 meV per GPa.", "The gap stays direct, so the least direct gap has nearly the same slope."]}, "run_times": {"this_property": ["r²SCAN+rVV10 relaxation in a fixed cell, 6 runs (18 atoms, 72 k-points): from 16 s (2 steps) to 25 s (4 steps) on 16 vCPUs, summing to 2.1 min.", "r²SCAN+rVV10 single point with band energies, 3 runs (18 atoms, bands at 24 k-points): from 9 s (3×3×3 k-mesh) to 14 s (48 k-points) on 16 vCPUs (AMD EPYC), summing to 36 s.", "Together these used 44 vCPU-minutes."]}}